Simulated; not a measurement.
{"formula": "RbCaH3", "space_group": "Pm-3m", "property": "spin–orbit splittings at the band edges", "method": {"name": "r²SCAN with spin–orbit coupling", "program": "dft", "known_error": "In our tests on 11 semiconductors with no atom heavier than tellurium, r²SCAN's split-off energies were typically 5% under the measured ones (in Carrier and Wei, arXiv:cond-mat/0403409), while its gaps are usually too narrow, and its spin splittings have had only one test against measurement (Sakano et al., arXiv:1205.3005)."}, "notes": ["The bands, and so the gap, were made self-consistent with spin–orbit coupling, with no atom moved.", "The crystal has an inversion, which with time reversal keeps every level twofold, so no band's spins are split.", "The remaining notes are on the crystal's structure and ground state.", "The gap in r²SCAN is typically 20 to 30% too narrow, by our tests."], "values": {"r²SCAN_gap_without_the_coupling_eV": 3.77, "r²SCAN_gap_with_the_coupling_eV": 3.76, "valence_top_at": "M", "conduction_bottom_at": "M", "valence_spin_splitting_meV": 0, "valence_spin_splitting_coefficient_α_eV_Å": 0, "conduction_spin_splitting_meV": 0, "conduction_spin_splitting_coefficient_α_eV_Å": 0}, "structure": {"cell": {"a": 4.515}, "sites": [["Rb", "1a", 0, 0, 0], ["Ca", "1b", 0.5, 0.5, 0.5], ["H", "3c", 0, 0.5, 0.5]], "relaxed_in": "r²SCAN", "starting_structure": "a measured one from the Crystallography Open Database"}, "ground_state": {"method": "r²SCAN", "program": "dft", "energy_above_hull_meV_per_atom": 9, "magnetic_order": "none"}, "notes_on_the_results": {"notes": ["Without the coupling, neither edge is a threefold level that lies clear of the other bands, so no split-off energy is given."]}, "run_times": {"this_property": ["r²SCAN+SOC single point with band energies (5 atoms, 5×5×5 k-mesh, with a search for the band edges over many further k-points): 4 s on 16 vCPUs (AMD EPYC)."]}}